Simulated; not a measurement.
{"formula": "SnTeSe3", "space_group": "P6_3mc", "property": "relaxed structure and formation energy", "method": {"name": "r²SCAN+rVV10", "program": "dft", "known_error": "On layered crystals in our tests, it missed measured formation enthalpies by 0.08 eV per atom and volumes by 1.9% on average. Its competing phases and elements may have used any of our builds. Put on one zero, their energies agreed within 0.13 meV per atom in nine of ten, but about one magnetic run in fifty ended in another state."}, "notes": ["The values with spin–orbit coupling rest on a further run, with no atom moved. All the others leave it out.", "The hull is built from a list of measured and predicted phases of these elements, in the same method. Most of those were relaxed by a learned potential and then loosely by DFT, which in a few left the potential's cell as it was.", "A label such as Se1 counts that element's sites, in the structure's order.", "The formation energy is relative to grey Sn, trigonal Te and trigonal Se.", "Our list of phases has no other structure of this formula, so none was compared."], "caution": "Some of these results are doubtful; see the notes after them.", "structure": {"cell": {"a": 4.018, "c": 19.672}, "sites": [["Sn", "2b", "1/3", "2/3", 0], ["Te", "2a", 0, 0, 0.2012], ["Se", "2a", 0, 0, 0.4247], ["Se", "2b", "1/3", "2/3", 0.2832], ["Se", "2b", "1/3", "2/3", 0.6154]], "relaxed_in": "r²SCAN+rVV10", "before_relaxation": {"source": "a calculated one from the Alexandria database", "space_group": "P6_3mc", "cell": {"a": 4.065, "c": 20.525}, "sites": [["Sn", "2b", "1/3", "2/3", 0], ["Te", "2a", 0, 0, 0.1974], ["Se", "2a", 0, 0, 0.427], ["Se", "2b", "1/3", "2/3", 0.2759], ["Se", "2b", "1/3", "2/3", 0.6157]]}}, "values": {"formation_energy_eV_per_atom": -0.171, "energy_above_hull_meV_per_atom": 102, "cohesive_energy_eV_per_atom": 2.99, "band_gap_eV": 0.0, "states_at_fermi_level_per_eV_per_atom": 0.02, "unenhanced_sommerfeld_coefficient_mJ_per_K2_per_mol_of_atoms": 0.06, "density_g_per_cm3": 5.83, "volume_Å3_per_atom": 27.51, "magnetic_order": "none", "formation_energy_with_spin_orbit_eV_per_atom": -0.164, "band_gap_with_spin_orbit_eV": 0.0, "states_at_fermi_level_with_spin_orbit_per_eV_per_atom": 0.02, "dimensions_of_bonding": 2, "is_polar": true, "nearest_neighbours_Å": {"Sn–Se": 2.75, "Te–Se": 2.83}, "neighbours": {"Sn": "6 Se (3 at 2.75 and 3 at 3.25 Å)", "Te": "6 Se (3 at 2.83 and 3 at 2.87 Å) [TeSe₆ octahedron]", "Se1": "3 Sn at 2.75 Å", "Se2": "3 Te at 2.83 Å", "Se3": "3 Te at 2.87 Å and 3 Sn at 3.25 Å"}, "lowest_mixture_of_other_formulas": [{"formula": "SnSe2", "space_group": "P-3m1", "share_of_atoms": 0.6, "formation_energy_eV_per_atom": -0.443, "structure_is_from": "the Materials Project"}, {"formula": "Te2Se", "space_group": "C2", "share_of_atoms": 0.2, "formation_energy_eV_per_atom": -0.019, "structure_is_from": "our own calculations"}, {"formula": "TeSe2", "space_group": "C2", "share_of_atoms": 0.2, "formation_energy_eV_per_atom": -0.014, "structure_is_from": "the Materials Project"}], "energy_above_that_mixture_meV_per_atom": 102}, "notes_on_the_results": {"notes": ["DFT reaches this structure both by itself and after a learned potential has taken the relaxation's first steps. No distortion of lower symmetry was looked for, except any that an order of spins or orbitals brings, so the crystal may be unstable against one.", "The states at the Fermi level are averaged over about 0.1 eV. Its bands overlap so little that this average may be what gives it most of them, so they and the Sommerfeld coefficient are only rough.", "Through its 6 Se, Sn shares edges with 6 Sn and 3 Te, and corners with 3 Te. Through its 6 Se, Te shares edges with 3 Sn and 6 Te, and corners with 3 Sn.", "The strongest bonds, judged by their lengths, form layers, and the shortest contact between those is Se–Se at 3.62 Å.", "No moments survive from a start with parallel spins.", "Any gap is under 0.05 eV, as the valence and conduction bands touch or nearly do. They are at most 0.01 eV apart.", "With spin–orbit coupling any gap is at most 0.03 eV.", "Its bands, in r²SCAN+rVV10, touch or overlap only slightly, and that functional can close a real gap."]}, "run_times": {"relaxation_and_ground_state": ["The learned potential PET-MAD, first guess at the structure, which DFT may not use (10 atoms): 12 s on 4 vCPUs (AMD EPYC).", "r²SCAN+rVV10 single point, 2 runs (10 atoms, spin-polarised): 21 s (36 k-points) and 27 s (72 k-points) on 4 vCPUs (AMD EPYC).", "r²SCAN+rVV10 relaxation, 2 runs (10 atoms): 16 s (162 k-points, 5 steps) and 28 s (200 k-points, 10 steps) on 16 vCPUs (AMD EPYC).", "r²SCAN+rVV10 relaxation, 3 runs (10 atoms): from 26 s (72 k-points, 6 steps) to 44 s (98 k-points, 7 steps) on 4 vCPUs (AMD EPYC), summing to 99 s.", "r²SCAN+rVV10 single point with band energies, 2 runs (10 atoms, 128 k-points): 11 s (bands at 67 k-points) and 31 s (bands at 283 k-points) on 16 vCPUs (AMD EPYC).", "r²SCAN+rVV10 single point with band energies, 3 runs (10 atoms, 128 k-points): from 18 s (bands at 19 k-points) to 29 s (bands at 21 k-points) on 4 vCPUs (AMD EPYC), summing to 70 s.", "r²SCAN+rVV10 single point with density of states (10 atoms, 98 k-points, 784-point k-mesh for the density of states): 12 s on 16 vCPUs (AMD EPYC).", "r²SCAN+rVV10+SOC single point with density of states (10 atoms, 98 k-points, 784-point k-mesh for the density of states): 2.1 min on 16 vCPUs (AMD EPYC).", "r²SCAN+rVV10+SOC single point with band energies, 2 runs (10 atoms, 98 k-points): 20 s (bands at 12 k-points) and 25 s (with a search for the band edges over many further k-points) on 16 vCPUs (AMD EPYC).", "Together these used 87 vCPU-minutes."]}}